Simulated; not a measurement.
{"formula": "CuScS2", "space_group": "P3m1", "property": "point defect", "of": {"defect": "interstitial Cu"}, "method": {"name": "r²SCAN supercell at one k-point, searched from several starting structures in PBEsol, corrected for its size, and set against HSE06's band edges", "program": "VASP 6.6.1, with our DFT code for the band edges and the permittivity, and pydefect 0.10.1 for the correction", "known_error": "This sort of defect wasn't checked systematically, but donors' levels deeper than 0.1 eV were 0.4 eV from measured ones on average, and anion vacancies' 0.6 eV; formation energies were 0.5 eV off for Schottky and Frenkel pairs, nearly all in halides, and a like calculation of neutral oxygen vacancies was 0.8 eV off."}, "notes": ["Charges from +3 to −1 were calculated, in a supercell of 48 atoms whose images lie 9.6 Å apart. There, at one mean-value k-point, away from Γ, VASP relaxed nine defect structures with PBEsol, and then, with r²SCAN, the best at each charge that the defect held. A relaxation stops, often at its first step in the second functional, once it is predicted to gain under 4 meV more in the first or 8 meV in the second, and that gain is counted. One that runs out of steps may have up to 50 meV left. The size correction (after Kumagai and Oba) uses a static permittivity of 12 to 21 by axis.", "Where Cu has a partly filled d or f shell, its levels are less sure, since r²SCAN misplaces such a shell.", "Only its likeliest places were calculated, so a lower one may have been missed. Only the nearest neighbours are listed, so longer bonds may be left out.", "The remaining notes are on the crystal's structure and ground state.", "r²SCAN puts Cu's and Ag's filled d levels too high, so such a compound's gap is typically 0.6 to 1.1 eV too narrow, and can close."], "values": {"host_band_gap_eV": 1.89, "stable_charges": [1, 0], "transition_levels": [{"charges": "+1/0", "above_valence_band_eV": 1.86, "below_conduction_band_eV": 0.03, "kind": "shallow donor"}], "formation_energy_with_fermi_level_at_valence_band_top_eV": {"+1": -0.38, "0": 1.48}, "formation_energy_with_fermi_level_in_mid_gap_eV": 0.57, "growth_for_these_energies": {"favours_the_defect": "most", "chemical_potentials_from_elements_at_0_K_eV": {"Cu": 0.0}, "in_equilibrium_with": ["elemental Cu"]}, "opposite_growth": {"chemical_potentials_from_elements_at_0_K_eV": {"Cu": -0.34}, "in_equilibrium_with": ["solid Sc₂S₃ from the Materials Project", "solid Cu₂ScS₄ from our own calculations"], "adds_to_formation_energy_eV": 0.34}}, "structure": {"cell": {"a": 3.735, "c": 5.997}, "sites": [["Cu", "1a", 0, 0, 0], ["Sc", "1b", "1/3", "2/3", 0.3989], ["S", "1a", 0, 0, 0.6232], ["S", "1c", "2/3", "1/3", 0.1401]], "relaxed_in": "r²SCAN", "starting_structure": "a measured one from the Crystallography Open Database"}, "ground_state": {"method": "r²SCAN", "program": "our DFT code", "energy_above_hull_meV_per_atom": 0, "magnetic_order": "none"}, "notes_on_the_results": {"notes": ["Aligned by the mean electrostatic potential, HSE06's valence-band top lies 0.55 eV below r²SCAN's, and its conduction-band bottom 0.23 eV above r²SCAN's, whose gap is 1.11 eV with the supercell's settings. Unless it is said below, a deep level stays put while those edges move, so its depth changes by that edge's shift.", "The level (+1/0) is shallow: no deeper state of its electron was found by a search that began in PBEsol, and a hydrogen-like model with a calculated band mass of 0.79 free-electron masses binds it by roughly 0.035 eV.", "At a charge of +1, it has 4 S at 2.30 to 2.34 Å and 3 Cu at 2.65 to 2.68 Å.", "With the Fermi level less than 0.38 eV above the valence-band top its energy is below zero, so it would form until it had pushed the Fermi level back."]}, "run_times": {"this_property": ["Our DFT code, r²SCAN single point (4 atoms, 144 k-points): 5 s on 4 vCPUs (AMD EPYC).", "Our DFT code, HSE06 single point with band energies (4 atoms, 243 k-points, bands at 2 k-points): 26 s on 16 vCPUs (AMD EPYC).", "Our DFT code, r²SCAN single point with band energies (4 atoms, 288 k-points, bands at 4 k-points): 6 s on 4 vCPUs (AMD EPYC).", "Our DFT code, r²SCAN DFPT Γ-point phonons, permittivity and Born charges with their ground state (4 atoms, 243 k-points, further k-points of its own for the field's response): 38 s on 4 vCPUs (AMD EPYC).", "pydefect, finite-size charge corrections, 9 runs: 2 to 4 s each on 4 vCPUs (AMD EPYC), summing to 26 s.", "Its runs, timed or not, include those on the perfect crystal, and any on an element, but not those behind its hull of competing phases."]}}